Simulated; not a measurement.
{"formula": "MnV4O12", "space_group": "P1", "property": "band gap", "method": {"name": "HSE06, without phonons or spin–orbit coupling", "program": "dft", "known_error": "In our tests on 44 magnetic insulators of 3d metals, HSE06 missed the measured gap, mostly an edge of absorption, by 0.7 eV on average, and was usually too wide."}, "notes": ["Excitations within a partly filled d shell can absorb light far below this gap.", "The remaining notes are on the crystal's structure and ground state.", "r²SCAN+U can choose the wrong magnetic order, or give one to a crystal that really has none."], "structure": {"cell": {"a": 4.842, "b": 5.239, "c": 7.332, "alpha": 83.16, "beta": 88.87, "gamma": 88.87}, "sites": [["Mn", "1a", -0.001, -0.0025, -0.0002], ["V", "1a", 0.0126, 0.5984, 0.7774], ["V", "1a", 0.4712, 0.1007, 0.2851], ["V", "1a", 0.5162, 0.1284, 0.7699], ["V", "1a", 0.9764, 0.5876, 0.3072], ["O", "1a", 0.1133, 0.668, 0.0685], ["O", "1a", 0.1977, 0.9552, 0.7758], ["O", "1a", 0.1917, 0.3388, 0.3641], ["O", "1a", 0.3208, 0.8429, 0.3743], ["O", "1a", 0.3211, 0.4533, 0.7516], ["O", "1a", 0.3329, 0.1415, 0.0663], ["O", "1a", 0.6151, 0.1279, 0.5606], ["O", "1a", 0.6902, 0.4506, 0.2637], ["O", "1a", 0.7176, 0.8518, 0.8786], ["O", "1a", 0.8133, 0.9684, 0.2267], ["O", "1a", 0.8273, 0.3141, 0.8771], ["O", "1a", 0.8903, 0.6463, 0.5668]], "relaxed_in": "r²SCAN+U (U = 1.7 eV on Mn and 1 eV on V)", "starting_structure": "a calculated one from the Materials Project"}, "values": {"band_gap_eV": 2.99, "gap_type": null, "least_direct_gap_eV": null, "sizes_of_the_largest_moments_within_atomic_spheres_μB": {"Mn": 2.54}}, "ground_state": {"method": "r²SCAN+U", "program": "dft", "energy_above_hull_meV_per_atom": 70, "band_gap_eV": 1.94, "magnetic_order": "antiferromagnetic"}, "notes_on_the_results": {"notes": ["Whether the gap is direct is left open, since the calculated cell, of 34 atoms, is nearly 4 copies of a smaller one, whose bands it folds together."]}, "run_times": {"this_property": ["HSE06 single point with band energies (34 atoms, 3×3×3 k-mesh, bands at 9 k-points, spin-polarised): 2.8 min on 16 vCPUs (AMD EPYC)."]}}